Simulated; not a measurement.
{"formula": "La3Cu4P4F2", "space_group": "I4/mmm", "property": "relaxed structure and formation energy", "method": {"name": "r²SCAN", "program": "dft", "known_error": "On compounds other than oxides and halides in our tests, it missed measured formation enthalpies by 0.06 eV per atom and volumes by 1.6% on average. Its competing phases and elements may have used any of our builds. Put on one zero, their energies agreed within 0.13 meV per atom in nine of ten, but about one magnetic run in fifty ended in another state."}, "notes": ["A learned potential took the relaxation's first steps, and DFT finished it. No distortion of lower symmetry was looked for, except any that an order of spins or orbitals brings, so the crystal may be unstable against one.", "The hull is built from a list of measured and predicted phases of these elements, in the same method. Most of those were relaxed by a learned potential and then loosely by DFT, which in a few left the potential's cell as it was.", "In our tests the cohesive energies of 22 transition metals missed by 0.4 eV per atom on average, and a compound carries its elements' errors in proportion.", "The states at the Fermi level are averaged over about 0.1 eV.", "A label such as La1 counts that element's sites, in the structure's order.", "The formation energy is relative to double hcp La, fcc Cu, black P (measured enthalpies usually start from red P or else from white P, which lies higher) and F₂ molecules.", "Our list of phases has no other structure of this formula, so none was compared."], "values": {"formation_energy_eV_per_atom": -1.682, "energy_above_hull_meV_per_atom": 5, "cohesive_energy_eV_per_atom": 4.96, "band_gap_eV": 0.0, "states_at_fermi_level_per_eV_per_atom": 0.18, "unenhanced_sommerfeld_coefficient_mJ_per_K2_per_mol_of_atoms": 0.41, "density_g_per_cm3": 6.36, "volume_Å3_per_atom": 16.73, "magnetic_order": "none", "dimensions_of_bonding": 3, "is_polar": false, "nearest_neighbours_Å": {"Cu–P": 2.34, "La–F": 2.56, "La–P": 3.03}, "neighbours": {"La1": "8 P at 3.16 Å, 8 Cu at 3.42 Å and 4 La at 3.92 Å [distorted LaP₈ cube]", "La2": "4 F at 2.56 Å, 4 P at 3.03 Å and 4 Cu at 3.28 Å [1 more P at 3.91 Å]", "Cu": "4 P (2 at 2.34 and 2 at 2.41 Å), 4 Cu at 2.77 Å and 4 La (2 at 3.28 and 2 at 3.42 Å) [CuP₄ tetrahedron]", "P1": "4 Cu at 2.41 Å and 4 La at 3.03 Å", "P2": "4 Cu at 2.34 Å and 4 La at 3.16 Å", "F": "4 La at 2.56 Å"}, "lowest_mixture_of_other_formulas": [{"formula": "LaCuPF", "space_group": "P4/nmm", "share_of_atoms": 0.615, "formation_energy_eV_per_atom": -2.22, "structure_is_from": "Alexandria"}, {"formula": "LaCu2P2", "space_group": "I4/mmm", "share_of_atoms": 0.385, "formation_energy_eV_per_atom": -0.835, "structure_is_from": "Alexandria"}], "energy_above_that_mixture_meV_per_atom": 5}, "structure": {"cell": {"a": 3.919, "c": 28.331}, "sites": [["La", "2a", 0, 0, 0], ["La", "4e", 0, 0, 0.3084], ["Cu", "8g", 0, 0.5, 0.0989], ["P", "4e", 0, 0, 0.1481], ["P", "4e", 0, 0, 0.4465], ["F", "4d", 0, 0.5, 0.25]], "relaxed_in": "r²SCAN", "before_relaxation": {"source": "a guess, made by putting other elements into another crystal's structure, and relaxing or resizing it with learned potentials", "space_group": "I4/mmm", "cell": {"a": 3.908, "c": 28.538}, "sites": [["La", "2a", 0, 0, 0], ["La", "4e", 0, 0, 0.308], ["Cu", "8g", 0, 0.5, 0.0996], ["P", "4e", 0, 0, 0.1496], ["P", "4e", 0, 0, 0.447], ["F", "4d", 0, 0.5, 0.25]]}}, "notes_on_the_results": {"notes": ["Through its 8 P, La1 shares faces with 4 La, edges with 4 La and 8 Cu, and corners with 16 Cu. Through its 4 P and 4 F, La2 shares faces with 4 La, edges with 4 La and 4 Cu, and corners with 4 La and 8 Cu. Through its 4 P, Cu shares edges with 4 La and 4 Cu, and corners with 8 La and 4 Cu (Cu–P–Cu 109 to 114°).", "The relaxed crystal is itself among the listed phases, one built by analogy with a form of La₃Cu₄P₄O₂.", "No lower state came from starting with parallel spins."]}, "run_times": {"relaxation_and_ground_state": ["The learned potential PET-MAD, first guess at the structure, which DFT may not use (13 atoms): 14 s on 4 vCPUs (AMD EPYC).", "r²SCAN single point, 5 runs (13 atoms): from 14 s (49 k-points, spin-polarised) to 32 s (243 k-points, spin-polarised, light settings) on 4 vCPUs, summing to 1.8 min.", "r²SCAN relaxation (13 atoms, 200 k-points, 5 steps): 12 s on 16 vCPUs (AMD EPYC).", "r²SCAN single point with band energies (13 atoms, 200 k-points, bands at 119 k-points): 9 s on 16 vCPUs (AMD EPYC).", "Together these used 14 vCPU-minutes."]}}